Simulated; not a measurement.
{"material": "amorphous SiO₂/largely crystalline HfO₂ with an oxide layer of 75% Gd and 25% Ca", "family": "dipole layers between amorphous silica and largely crystalline hafnia", "design": {"dopant": "Gd", "codopant": "Ca", "share": 25}, "added_cations_1e14_per_cm2": {"Ca": 1.81, "Gd": 5.44}, "method": "Learned potentials made this structure. NEP89 quenched the two films, and PET-MAD relaxed them, and then, with every mass set to 25 u, melted the middle of the stack at 5000 K, held it at 3200 K for 4.5 ps, cooled it to 1400 K in 9 ps and then to 100 K, and relaxed it. r²SCAN in VASP at 420 eV (PAW, Γ point, dipole correction) then relaxed it for up to 12 steps, towards 0.12 eV/Å. Atoms tagged 0 stayed where the potentials put them, and those tagged 2 moved as one body. A threshold shift is the vacuum step of a blank, which is the same stack with a layer of HfO₂, less this stack's. The learned potential is poor for open 4f shells, so it melted Y in place of Gd, and only the DFT relaxation tells the two apart. There Gd is trivalent, with its 4f electrons held in the core, so their levels are left out of the gap. Our DFT code has no PAW file of Eu, Gd or Yb with 4f in the core, so VASP calculated these cells. The undoped ones are our DFT code's.", "check_against_measurements": "This method missed its check: for six elements, differences between mean shifts were 0.32 V off, where 0.25 was allowed and predicting no change gives 0.44. That supports a large change's direction, and not its size. The other quantities are unchecked. No measured shift was compared for Ca. Measured with Gd alone, in other stacks: about −0.35 V from a cap of unknown dose, though +0.11 V without the gate's silicon overlayer (Caraveo-Frescas et al., Applied Physics Letters, 2012).", "limits": "There is no silicon channel, gate metal or fixed charge, and the layer was put at the interface by hand. The potentials have no explicit long-range electrostatics. PET-MAD's energies favour large dipoles more than r²SCAN's do, so it probably exaggerates differences between layers. The slab's free faces can set its gap. The melt's height is fixed by an assumed volume for each oxide, which the added thickness mostly repeats.", "note": "This is one small glass. Its step scatters from glass to glass by 0.6 to 1.2 V, depending on the layer, so only the mean of many is a prediction. A state's shares are of its weight inside VASP's PAW spheres, and another division would give other shares.", "zero_of_the_shifts": "The blank only adds HfO₂ to HfO₂, which should shift nothing, yet its vacuum step lies 0.26 ± 0.05 V from that of the stack with no layer, for an unknown cause. So the zero of these shifts is unsure by about that much, and those from the blank were mostly more negative than the measured ones.", "threshold_shift_of_all_cells_V": {"mean": -0.67, "standard_error": 0.079, "cells": 127, "mean_from_the_stack_with_no_layer": -0.409}, "r2SCAN": {"vacuum_step_hafnia_less_silica_eV": -1.823, "slab_gap_eV": 3.832, "highest_filled_state_shares": {"Si": 0.01, "O": 0.97, "Hf": 0.0, "Gd": 0.02, "Ca": 0.0}, "lowest_empty_state_shares": {"Si": 0.0, "O": 0.15, "Hf": 0.85, "Gd": 0.0, "Ca": 0.0}, "threshold_shift_V": 0.556, "largest_force_left_eV_per_angstrom": 0.078, "dopants": {"Ca": {"effective_coordination_number": 5.0, "oxygen_bond_angstrom": 2.356, "share_of_its_oxygens_on_Si": 0.89, "share_of_its_oxygens_on_Hf": 0.22}, "Gd": {"effective_coordination_number": 5.1, "oxygen_bond_angstrom": 2.27, "share_of_its_oxygens_on_Si": 0.63, "share_of_its_oxygens_on_Hf": 0.5}}, "Si_O_Si_bridges": 38, "oxygens_on_one_Si": 20, "O_O_bonds": 0}, "structure_from_the_learned_potentials": {"cell_angstrom": [10.5, 10.5, 29.0], "elements": "Si O Si O O O O O O Si O O Si O O O Si O O O Si O O O Si O O O O O Si O Si Si Si Si Si Si O O O O O Si Si O O O Si O O Si O Si Si O O Si O Si O O O O Si O O O O O Si O O O O Hf O O O O Hf O O Hf O Hf Hf O O O O O Hf O Hf O Hf O Hf Hf Hf O Hf O Hf O Hf O Hf O O Hf O O Hf O Hf O O O O O O Hf Hf Hf Hf O O O O Hf O O O O O O O O O Hf O O O O Gd Gd O O O Gd O O Gd O O Ca Gd Gd O O Ca", "tags": "1101011001111011100000001111101011110001110010010010100110011011100100011222211212221212111121121112121222112221121122111211122112222222111122121111111111111111111", "positions_angstrom": [[4.435, 4.655, 16.011], [8.305, 3.351, 12.335], [9.562, 9.841, 6.5], [0.15, 8.11, 11.851], [8.583, 8.67, 5.892], [1.161, 4.39, 12.245], [1.861, 1.851, 12.494], [3.155, 3.699, 8.055], [9.185, 4.072, 5.796], [4.629, 4.276, 10.689], [5.185, 10.043, 11.892], [1.786, 10.245, 10.256], [8.078, 7.726, 9.545], [2.905, 9.26, 7.788], [3.722, 8.506, 10.239], [5.546, 3.392, 9.693], [2.391, 9.053, 9.384], [1.441, 1.63, 7.491], [7.373, 2.01, 5.975], [2.531, 6.176, 7.505], [7.741, 3.559, 6.426], [5.068, 5.57, 7.785], [2.299, 7.861, 5.565], [6.284, 1.317, 8.246], [2.681, 8.755, 14.462], [1.461, 2.999, 9.888], [9.314, 6.619, 9.921], [9.626, 1.003, 11.842], [4.831, 1.372, 13.856], [8.574, 0.166, 7.517], [6.278, 6.553, 11.8], [7.752, 3.458, 8.082], [4.205, 8.752, 11.752], [6.815, 2.569, 9.122], [8.296, 1.845, 11.799], [5.796, 0.319, 13.182], [7.122, 0.737, 6.99], [2.515, 6.272, 5.888], [0.587, 4.054, 7.511], [1.405, 7.711, 14.546], [5.97, 2.132, 18.242], [3.726, 5.416, 9.928], [2.121, 0.061, 5.587], [1.067, 1.28, 5.922], [9.034, 5.574, 15.619], [4.037, 5.784, 5.411], [10.129, 0.573, 5.588], [1.21, 7.883, 9.394], [3.575, 5.255, 8.34], [0.416, 9.106, 7.012], [7.234, 1.088, 12.904], [7.108, 8.424, 6.591], [8.17, 4.461, 16.402], [5.492, 5.781, 6.225], [1.964, 9.177, 6.462], [9.114, 8.958, 9.84], [5.06, 7.487, 12.395], [1.657, 3.068, 8.227], [7.347, 8.009, 8.151], [1.93, 3.154, 11.497], [6.835, 7.275, 10.478], [6.373, 9.893, 6.432], [5.69, 5.06, 11.619], [3.576, 3.416, 11.529], [10.368, 7.938, 10.303], [0.985, 2.749, 5.213], [1.237, 5.369, 5.34], [7.655, 1.907, 10.31], [6.233, 7.219, 5.959], [6.572, 4.59, 5.898], [0.334, 4.105, 5.91], [7.337, 6.492, 12.982], [7.354, 4.486, 19.193], [2.344, 8.226, 21.967], [0.581, 3.293, 23.782], [4.093, 7.112, 22.253], [5.839, 5.706, 21.768], [0.61, 1.712, 20.102], [10.483, 6.107, 16.155], [7.597, 0.486, 23.718], [6.034, 0.606, 19.611], [4.089, 3.297, 23.78], [0.588, 0.484, 23.724], [4.087, 1.861, 22.255], [9.719, 4.092, 18.552], [0.593, 7.11, 22.26], [9.124, 5.648, 19.606], [7.585, 3.295, 23.778], [7.931, 9.36, 16.724], [2.609, 9.212, 18.816], [7.426, 6.9, 20.116], [2.112, 10.256, 14.693], [9.336, 4.445, 23.355], [0.4, 9.037, 16.951], [5.728, 5.63, 19.479], [2.332, 0.449, 21.77], [9.383, 0.583, 19.678], [5.713, 5.147, 15.122], [7.888, 2.994, 17.801], [2.335, 4.444, 23.355], [2.193, 0.428, 19.634], [5.837, 2.977, 21.96], [0.791, 8.067, 18.602], [4.086, 5.736, 23.721], [0.583, 1.859, 22.253], [4.1, 8.544, 23.782], [7.431, 8.331, 18.382], [0.612, 6.507, 20.099], [5.838, 4.446, 23.349], [7.593, 8.545, 23.78], [5.844, 8.229, 21.958], [10.147, 8.196, 15.442], [7.621, 1.936, 15.888], [9.336, 5.705, 21.774], [2.548, 5.549, 19.659], [4.083, 1.387, 20.025], [9.346, 9.697, 23.351], [9.347, 8.227, 21.966], [4.264, 4.243, 19.962], [9.441, 4.978, 14.178], [9.273, 7.295, 18.409], [0.598, 8.542, 23.787], [7.708, 1.789, 20.117], [7.921, 0.106, 15.237], [3.996, 2.933, 18.328], [7.588, 1.861, 22.249], [5.846, 9.694, 23.35], [7.788, 9.799, 19.689], [4.118, 6.89, 20.038], [5.841, 0.452, 21.768], [7.584, 5.738, 23.727], [7.593, 7.112, 22.254], [4.09, 0.486, 23.723], [2.334, 2.973, 21.97], [9.342, 0.452, 21.763], [2.33, 5.701, 21.772], [0.346, 9.671, 19.75], [4.733, 4.866, 17.642], [3.173, 5.402, 15.396], [2.984, 8.859, 12.819], [0.587, 5.734, 23.732], [2.345, 9.695, 23.355], [2.491, 1.481, 17.94], [9.335, 2.979, 21.961], [9.547, 9.821, 14.428], [8.277, 7.04, 15.476], [1.273, 5.1, 14.493], [0.711, 2.813, 17.513], [2.274, 6.777, 18.086], [6.013, 7.024, 17.841], [3.963, 8.306, 15.38], [4.045, 8.078, 17.695], [6.362, 9.68, 14.28], [2.189, 3.987, 18.526], [0.809, 10.318, 12.209], [9.333, 1.537, 17.898], [1.24, 3.127, 15.444], [9.436, 5.194, 11.952], [6.168, 7.291, 14.688], [2.821, 1.79, 14.592], [5.567, 9.557, 18.473], [4.12, 3.034, 16.161], [7.16, 3.53, 14.269]]}, "structure_after_r2SCAN": {"cell_angstrom": [10.5, 10.5, 29.0], "elements": "Si O Si O O O O O O Si O O Si O O O Si O O O Si O O O Si O O O O O Si O Si Si Si Si Si Si O O O O O Si Si O O O Si O O Si O Si Si O O Si O Si O O O O Si O O O O O Si O O O O Hf O O O O Hf O O Hf O Hf Hf O O O O O Hf O Hf O Hf O Hf Hf Hf O Hf O Hf O Hf O Hf O O Hf O O Hf O Hf O O O O O O Hf Hf Hf Hf O O O O Hf O O O O O O O O O Hf O O O O Gd Gd O O O Gd O O Gd O O Ca Gd Gd O O Ca", "tags": "1101011001111011100000001111101011110001110010010010100110011011100100011222211212221212111121121112121222112221121122111211122112222222111122121111111111111111111", "positions_angstrom": [[4.704, 4.973, 15.811], [8.554, 3.522, 12.109], [9.562, 9.841, 6.5], [0.18, 7.938, 11.803], [8.583, 8.67, 5.892], [1.291, 4.559, 12.091], [1.859, 1.953, 12.428], [3.155, 3.699, 8.055], [9.185, 4.072, 5.796], [4.659, 4.32, 10.685], [5.523, 10.144, 11.787], [1.849, 10.259, 10.242], [8.189, 7.716, 9.471], [2.905, 9.26, 7.788], [3.913, 8.649, 10.165], [5.551, 3.443, 9.668], [2.499, 9.089, 9.384], [1.441, 1.63, 7.491], [7.373, 2.01, 5.975], [2.531, 6.176, 7.505], [7.741, 3.559, 6.426], [5.068, 5.57, 7.785], [2.299, 7.861, 5.565], [6.284, 1.317, 8.246], [2.92, 9.061, 14.332], [1.463, 3.026, 9.865], [9.454, 6.624, 9.708], [9.797, 1.132, 11.581], [5.077, 1.557, 13.639], [8.574, 0.166, 7.517], [6.391, 6.564, 11.764], [7.752, 3.458, 8.082], [4.455, 8.915, 11.653], [6.798, 2.585, 9.105], [8.489, 1.995, 11.652], [6.073, 0.478, 13.074], [7.122, 0.737, 6.99], [2.515, 6.272, 5.888], [0.587, 4.054, 7.511], [1.601, 8.081, 14.384], [6.318, 2.499, 18.004], [3.729, 5.44, 9.929], [2.121, 0.061, 5.587], [1.067, 1.28, 5.922], [9.324, 5.877, 15.446], [4.037, 5.784, 5.411], [10.129, 0.573, 5.588], [1.367, 7.879, 9.404], [3.575, 5.255, 8.34], [0.416, 9.106, 7.012], [7.544, 1.246, 12.877], [7.108, 8.424, 6.591], [8.475, 4.794, 16.28], [5.492, 5.781, 6.225], [1.964, 9.177, 6.462], [9.213, 8.954, 9.808], [5.253, 7.62, 12.314], [1.657, 3.068, 8.227], [7.347, 8.009, 8.151], [1.961, 3.236, 11.431], [7.001, 7.188, 10.427], [6.373, 9.893, 6.432], [5.701, 5.111, 11.633], [3.622, 3.435, 11.525], [10.478, 7.922, 10.226], [0.985, 2.749, 5.213], [1.237, 5.369, 5.34], [7.6, 1.926, 10.309], [6.233, 7.219, 5.959], [6.572, 4.59, 5.898], [0.334, 4.105, 5.91], [7.482, 6.487, 12.917], [7.72, 4.858, 18.971], [2.731, 8.596, 21.664], [0.968, 3.663, 23.479], [4.48, 7.482, 21.95], [6.226, 6.076, 21.465], [0.978, 2.066, 19.826], [10.775, 6.433, 15.944], [7.984, 0.856, 23.416], [6.417, 0.96, 19.327], [4.476, 3.667, 23.477], [0.975, 0.854, 23.422], [4.474, 2.232, 21.952], [10.075, 4.442, 18.361], [0.98, 7.48, 21.957], [9.494, 6.021, 19.33], [7.972, 3.665, 23.475], [8.479, 9.659, 16.458], [2.996, 9.535, 18.662], [7.797, 7.288, 19.816], [2.397, 10.564, 14.588], [9.723, 4.815, 23.052], [0.813, 9.397, 16.754], [6.102, 5.984, 19.198], [2.719, 0.819, 21.467], [9.768, 0.919, 19.401], [6.032, 5.36, 14.983], [8.241, 3.311, 17.628], [2.722, 4.814, 23.052], [2.556, 0.782, 19.371], [6.224, 3.347, 21.657], [1.186, 8.432, 18.386], [4.473, 6.106, 23.418], [0.97, 2.229, 21.95], [4.487, 8.915, 23.479], [7.818, 8.687, 18.11], [0.987, 6.875, 19.838], [6.225, 4.816, 23.046], [7.98, 8.915, 23.477], [6.231, 8.599, 21.655], [10.351, 8.533, 15.373], [7.982, 2.232, 15.704], [9.723, 6.075, 21.471], [2.944, 5.901, 19.384], [4.461, 1.736, 19.754], [9.733, 10.068, 23.048], [9.734, 8.597, 21.663], [4.661, 4.603, 19.724], [9.673, 5.202, 14.033], [9.662, 7.662, 18.127], [0.985, 8.912, 23.484], [8.091, 2.152, 19.815], [8.26, 0.438, 14.978], [4.34, 3.27, 18.112], [7.976, 2.231, 21.946], [6.233, 10.064, 23.047], [8.167, 10.163, 19.406], [4.517, 7.257, 19.75], [6.228, 0.822, 21.465], [7.971, 6.108, 23.424], [7.98, 7.482, 21.951], [4.477, 0.856, 23.42], [2.721, 3.343, 21.667], [9.729, 0.822, 21.46], [2.717, 6.071, 21.469], [0.726, 10.04, 19.505], [4.974, 5.275, 17.437], [3.501, 5.753, 15.126], [3.233, 9.121, 12.695], [0.974, 6.104, 23.429], [2.732, 10.065, 23.052], [2.86, 1.811, 17.69], [9.722, 3.35, 21.658], [9.872, 10.093, 14.183], [8.55, 7.326, 15.296], [1.556, 5.502, 14.219], [1.061, 3.172, 17.262], [2.618, 7.113, 17.832], [6.423, 7.372, 17.513], [4.218, 8.594, 15.201], [4.411, 8.421, 17.466], [6.643, 9.911, 14.229], [2.545, 4.295, 18.368], [0.882, 10.394, 12.213], [9.699, 1.879, 17.655], [1.566, 3.536, 15.196], [9.642, 5.43, 11.806], [6.41, 7.52, 14.612], [3.082, 2.088, 14.364], [5.996, 9.926, 18.166], [4.395, 3.367, 16.001], [7.541, 3.886, 14.092]]}, "run_times": ["melt and quench of 2 cells with the learned potential PET-MAD, 64 runs (163 atoms): 2,271 to 5,568 s each on 4 vCPUs (AMD EPYC, Intel Xeon).", "r²SCAN relaxation in VASP, 127 runs (163 atoms): 936 to 10,244 s each on 16 vCPUs (AMD EPYC, Intel Xeon).", "HSE06 single point in VASP, 4 runs (163 atoms): 1,462 to 2,427 s each on 16 vCPUs (AMD EPYC, Intel Xeon)."]}